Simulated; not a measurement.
{"material": "I4/mmm Pa(110) on P6₃/mmc Sm(0001)", "family": "joints between two conductors", "design": {"substrate": "Sm", "film": "Pa", "fit": 1}, "method": "One abrupt interface between two stoichiometric slabs in vacuum, at 0 K, with the film strained to the substrate. Indices are on the axes of each space group's standard setting. Each crystal was relaxed beforehand in r²SCAN+rVV10 in VASP. The learned potential PET-MAD ranked its faces and endings, and with D3 chose the arrangement, and but for magnetic metals and some other magnets set the film's thinning and inner displacements and each slab's far face, which DFT holds as they are. r²SCAN+rVV10 in our DFT code (PAW, 480 eV, dipole correction) relaxed up to 6 Å on each side of the interface, and the same atoms of each slab alone, for up to three pairs of endings. The values are those of the pair with the highest work of separation less the cost of its two cuts, which is the potential's less what the bare slabs gain in DFT.", "check_against_measurements": {"summary": "The works were compared with published values for 30 pairs. The 6 pairs of solid elements, whose values rest on estimated surface energies, were 0.27 J/m² off (root mean square), but the 24 of a metal on a carbide, nitride or boride, mostly measured as liquid drops and then raised by 28% (the median by which the solid metals' calculated surface energies exceed their liquids' measured surface tensions), were 1.3 J/m² too high on average, and their differences hardly beat predicting none (1.15 against 1.26 J/m²). The work functions of 41 faces, nearly all of elements, were 0.31 eV off, and 0.11 eV too low on average. Works between other compounds, and the distance, are unchecked. About a fifth of the library was added after this comparison: most of its magnets, ordered alloys and semimetals, every crystal of over 24 atoms, and those with Pr, Nd or a noble gas.", "properties": {"work of separation": {"bar": "missed, with an error in a change of 1.18 J/m², against a bar of 0.45 and 1.44 for predicting no change", "least_change_taken_as_resolved": "1.45 J/m²"}, "contact potential": {"bar": "missed, with an error in a change of 0.41 eV, against a bar of 0.30 and 0.82 for predicting no change", "least_change_taken_as_resolved": "0.45 eV"}}}, "known_limit": "Where our DFT code holds a lanthanide's 4f shell in the core, it uses pslibrary's PAW files with an added f projector. That projector was set by agreement with VASP, so a repeat in VASP isn't wholly independent.", "warnings": ["The 4f electrons of Sm are held in the core, as for a trivalent atom, by pslibrary's PAW files with an added f projector that was set by agreement with VASP.", "Nothing tests how far the two crystals would react in time, or whether this interface could be grown. Other faces, endings or oxygen contents can give very different values."], "substrate": {"formula": "Sm", "space_group": "P6_3/mmc", "lattice_lengths_A": [3.631, 3.631, 11.685], "face": "(0001)", "cells_in_the_ending": 1, "outer_planes_before_relaxing": "Sm, Sm at 2.9 Å", "bare_work_function_eV": 3.36}, "film": {"formula": "Pa", "space_group": "I4/mmm", "lattice_lengths_A": [3.911, 3.911, 3.18], "face": "(110)", "cells_in_the_ending": 1, "outer_planes_before_relaxing": "Pa, Pa at 2.8 Å", "note": "The lattice lengths are the unstrained crystal's, and the bare levels the strained film's.", "bare_work_function_eV": 3.73}, "fit": "4 cells of Pa(110) on 3 of Sm(0001), with [1-11] along [1-100], in 34.3 Å² and 32 atoms; the film is strained by −1.1% and −1.5% in the plane and +1.9% along its normal", "values": {"work_of_separation_J_per_m2": 2.43, "shortest_distance_across_A": 3.1, "contact_potential_eV": 0.37}, "standard_errors": {}, "definitions": {"work_of_separation_J_per_m2": "The energy to part the interface into two relaxed slabs, with the film still strained.", "shortest_distance_across_A": "The shortest distance between an atom of the substrate and one of the film.", "contact_potential_eV": "The film's work function less the substrate's, on the bare faces that join."}, "search": ["the learned potential PET-MAD, with D3's dispersion, relaxed 32 placings, and has a work of separation of 2.66 J/m² for this one", "Sm ends, before relaxing and in one cell of its face, in Sm, Sm at 2.9 Å", "the potential has no spin, and was given Y in place of Sm"], "other_endings": [], "bonding": "shortest distance across 3.10 Å (Pa–Sm, the film's atom first); contacts within 1.17 times their covalent radii and 0.7 Å of both atoms' shortest: Pa–Sm 20.4 per nm² at 3.10–3.68 Å", "structure": {"cell_A": [[0.0, 6.29, 0.0], [-5.447, -3.145, 0.0], [0.0, 0.0, 35.84]], "symbols": "Sm Sm Sm Sm Sm Sm Sm Sm Sm Sm Sm Sm Pa Pa Pa Pa Pa Pa Pa Pa Pa Pa Pa Pa Pa Pa Pa Pa Pa Pa Pa Pa", "substrate_atoms": 12, "positions_from_the_learned_potential_A": [[-3.63, 2.09, 6.56], [-3.63, 0.0, 9.34], [-1.81, 1.05, 12.26], [-3.62, -0.01, 15.11], [-5.45, -1.06, 6.56], [-5.44, 3.15, 9.34], [-3.64, -2.1, 12.25], [-0.02, -0.01, 15.15], [-1.81, 5.23, 6.56], [-1.81, 3.15, 9.34], [-0.01, 4.2, 12.25], [-1.8, 3.19, 15.12], [-2.04, -0.88, 29.28], [-0.66, -0.14, 26.48], [-1.99, -0.93, 23.7], [-1.06, -0.07, 20.71], [-2.51, 2.19, 18.03], [-2.04, 2.26, 29.28], [-0.66, 3.01, 26.48], [-1.99, 2.21, 23.7], [-1.09, 2.87, 20.89], [-2.19, -0.79, 18.17], [-4.77, -2.45, 29.28], [-3.38, -1.71, 26.48], [-4.72, -2.5, 23.7], [-3.62, -2.06, 21.03], [-5.16, 0.94, 17.83], [-4.77, 0.69, 29.28], [-3.38, 1.43, 26.48], [-4.72, 0.64, 23.7], [-3.98, 1.07, 20.98], [-4.94, -1.95, 18.11]], "relaxed_positions_A": [[-3.63, 2.09, 6.56], [-3.63, 0.0, 9.34], [-1.83, 1.09, 12.31], [-3.64, 0.05, 15.26], [-5.45, -1.06, 6.56], [-5.44, 3.15, 9.34], [-3.65, -2.06, 12.3], [-0.05, -0.03, 15.18], [-1.81, 5.23, 6.56], [-1.81, 3.15, 9.34], [-0.01, 4.23, 12.29], [-1.79, 3.16, 15.24], [-2.57, -1.08, 29.34], [-1.19, -0.34, 26.54], [-2.52, -1.13, 23.76], [-1.13, -0.36, 21.01], [-2.54, 2.0, 18.18], [-2.57, 2.07, 29.34], [-1.19, 2.81, 26.54], [-2.52, 2.01, 23.76], [-1.15, 2.79, 20.93], [-2.49, -1.11, 18.23], [-5.3, -2.65, 29.34], [-3.91, -1.91, 26.54], [-5.25, -2.7, 23.76], [-3.86, -1.93, 21.0], [-5.28, 0.47, 18.17], [-5.3, 0.49, 29.34], [-3.91, 1.24, 26.54], [-5.25, 0.44, 23.76], [-3.88, 1.21, 20.95], [-5.24, -2.64, 18.22]], "largest_force_eV_per_A": 0.076}, "run_times": ["structure search with the learned potential PET-MAD and D3 (32 atoms): 90 s on 16 vCPUs (AMD EPYC).", "r²SCAN+rVV10 relaxation of a slab in our DFT code, 4 runs (12 to 32 atoms): 52 to 2,074 s each on 16 vCPUs (AMD EPYC, Intel Xeon).", "r²SCAN+rVV10 single point of a slab in our DFT code, 3 runs (12 to 32 atoms): 32 to 283 s each on 16 vCPUs (AMD EPYC, Intel Xeon)."]}